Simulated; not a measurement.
{"formula": "ZrSi", "space_group": "Pnma", "property": "dilute substitutional solute", "of": {"solute": "Co"}, "method": {"name": "r²SCAN supercell, relaxed in a fixed cell and corrected for its strain", "program": "dft", "known_error": "In pure non-magnetic metals, plain r²SCAN missed 22 measured heats of solution by 0.13 eV on average and up to 0.5, 32 changes of volume by 0.6 Å³ and up to 3.8, with transition metals' the worst, and 18 bindings with a vacancy by 0.07 eV and up to 0.2, and all three heats at saturation were 0.3 to 0.7 eV too high; no compound was checked."}, "notes": ["One atom of Co took the place of one of Si or Zr in a supercell of 48 atoms that repeats every 9.6 Å, and the atoms were relaxed in the fixed cell. Each of two unlike sites was calculated."], "values": {"replaces": "Si", "heat_of_solution_from_its_element_eV": 0.18, "chemical_potential_of_the_replaced_atom_for_that_heat_from_its_element_eV": -1.24, "heat_of_solution_at_saturation_eV": 0.75, "change_of_volume_Å3_per_solute_atom": 0.3, "solute_moment_μB": 1.3}, "structure": {"cell": {"a": 7.006, "b": 3.794, "c": 5.317}, "sites": [["Zr", "4c", 0.1755, 0.25, 0.125], ["Si", "4c", 0.0428, 0.25, 0.637]], "relaxed_in": "r²SCAN", "starting_structure": "a calculated one from the Materials Project"}, "ground_state": {"method": "r²SCAN", "program": "dft", "energy_above_hull_meV_per_atom": 0, "magnetic_order": "none"}, "notes_on_the_results": {"notes": ["Its heat of solution on Si is 0.18 eV, counted from ferromagnetic fcc Co (space group Fm-3m, lower in r²SCAN than its usual form). That is for the growth of the host that favours the solute most, with a chemical potential, counted from the element at 0 K, of −1.24 eV for Si, in equilibrium with solid Zr₅Si₄ from the Materials Project. The heat would be 1.70 eV on Zr, in the growth that favours each. So those differences needn't be site preferences. The Co prefers the site of Si to that of Zr by 2.75 eV where the host is grown poorest in Si, and the site of Si to that of Zr by 0.30 eV where it is poorest in Zr. At saturation the heat on Si is 0.75 eV, with chemical potentials, counted from the elements at 0 K, of −0.57 eV for Co and −1.24 eV for Si, in equilibrium with solid Zr₅Si₄ from the Materials Project and solid Zr₃CoSi₃ from Alexandria. That heat depends on how stable solid Zr₃CoSi₃ really is, for which only a predicted structure was used. The higher the heat at saturation, the less dissolves. r²SCAN puts the magnetic metal Co too low in energy beside many of its compounds, so a heat that is counted from it may be some tenths of an eV too high, above all where the solute loses its moment.", "With the Co on Si, relaxing moves the nearest atoms: 2 Si by 0.06 Å inwards; 7 Zr by 0.02 Å inwards on average. The Co ends 0.09 Å off the site, and as nearest neighbours has 2 Si at 2.36 Å and 7 Zr at 2.71 to 2.85 Å. By the cell's stress and the host's bulk modulus, each atom of Co would swell the crystal by 0.3 Å³, or 2% of a mean atom's volume. The Co has a moment of 1.28 μB. A real solute's may fluctuate or be screened, which this calculation can't show, and its size and heat depend on it. The cell has a net moment of 1.33 μB, along the solute's.", "On Zr the Co would change the volume by −5.0 Å³, has a moment of 1.66 μB, and has 7 Si at 2.42 to 3.28 Å and 2 Zr at 3.14 Å.", "No site between the atoms was calculated. Each cell was relaxed again after the Co had been pushed 0.3 Å off its place, so that no symmetry could hold it. That gained no more than 0.02 eV. A lower form may still have been missed. Zero-point motion and the entropy of vibrations are left out."]}, "run_times": {"this_property": ["Choice of a supercell: 2 s on 16 vCPUs (AMD EPYC).", "r²SCAN single point, 3 runs (8 atoms, 1,080 k-points): 52 to 62 s each on 4 vCPUs, summing to 2.8 min.", "r²SCAN relaxation in a fixed cell, 8 runs (48 atoms, 24 k-points): from 32 s (4 steps) to 2.2 min (spin-polarised, 6 steps) on 16 vCPUs (AMD EPYC), summing to 11 min.", "r²SCAN single point, 4 runs (48 atoms, spin-polarised): from 72 s (24 k-points) to 6.3 min (180 k-points) on 16 vCPUs (AMD EPYC), summing to 15 min.", "Together these used 7.0 vCPU-hours.", "Its runs, timed or not, include those on the perfect crystal, but not any shared ones behind its elements' energies and its competing phases."]}}